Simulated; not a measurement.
{"material": "Ni(001) on MoN(10−11) (δ-MoN structure)", "family": "metal films on conducting carbides and nitrides", "design": {"metal": "Ni(001)", "substrate": "MoN(10-11)"}, "interface": "Ni(001) on MoN(10−11) (δ-MoN structure)", "metal_structure": "fcc", "model": "A clean film on a clean face, at 0 K. It is strained to a common cell with at least six of its atoms to a layer, and never to a smaller one or a multiple of that, even where the two lattices match, so it usually meets the face at many different sites. The work of adhesion is the work to part them, or twice the metal's surface energy if that is less. The contact angle follows from it by the Young–Dupré equation.", "method": "r²SCAN+rVV10 with PAW at 450 eV, in the DFT code. The learned potential PET-MAD searched for the face's reconstruction and the film's placing, and DFT relaxed the lowest that it found, with the ceramic's lower half held and the film's outer layers rigid. There is no dipole correction. Each material's crystal and surface energy, and an insulator's band edges, were calculated once beforehand, and aren't among this design's timed runs.", "check_against_measurements": {"summary": "The work of adhesion was compared with published wetting, mostly read at second hand (Samsonov 1980, Xiao 1996, Nicholas 1998, Frage 2002, and others). Nearly all is of liquid drops, whose works were divided by 0.78, the median ratio of the liquids' measured tensions to the calculated surface energies. Only six pairs on these crystals were scored, too few for a verdict. Changes between Ag, Cu, Co and Ni on TiN were 0.89 J/m² off, against 1.68 for predicting none. The one change of substrate was 2.7 J/m² off, against a single doubtful angle for Co on ZrN, so the least change is supported only for a change of metal. On TiN and TiC, Ag, Cu, Co and Sn came out 0.5 to 1.2 J/m² too high. Pairs that reacted in the laboratory or were disputed were left out, though some are allowed here, such as Co on TiC. The angle was not scored, and the height is unchecked. Those six are all on the rock salt structure. Two that were found later, Cu on Mo₂C and Ag on Ti₂SnC, were missed by 0.1 and 0.2 J/m². The second was calculated to wet fully, so its value is just twice silver's surface energy. The other structures are unchecked, as are films of Sb, Bi and compounds.", "properties": {"work of adhesion": {"bar": "missed, with an error in a change of 1.30 J/m² where at most 0.45 was allowed, on 4 independent changes where 8 were needed", "least_change_taken_as_resolved": "1.5 J/m²"}}}, "warnings": ["The pair was screened for reactions by a potential with no spin, which can miss this metal's."], "caution": "Some of these results are doubtful; see the notes after them.", "work_of_adhesion_J_per_m2": 3.82, "work_to_part_J_per_m2": 3.82, "work_to_part_before_sides_relax_J_per_m2": 4.29, "work_to_part_by_PET_MAD_J_per_m2": 3.33, "given_back_as_sides_relax_J_per_m2": {"film": 0.24, "ceramic": 0.23}, "contact_angle_degrees": 72, "metal_surface_energy_J_per_m2": 2.91, "ceramic_surface_energy_mean_of_both_faces_J_per_m2": 2.66, "first_layer_above_highest_ceramic_atom_angstrom": 1.64, "first_layer_to_nearest_ceramic_atom": {"Ni–N": {"least_angstrom": 1.84, "mean_angstrom": 2.41, "film_atoms": 21, "film_atoms_near_the_least": 12, "near_means_within_angstrom": 0.35}, "Ni–Mo": {"least_angstrom": 2.36, "mean_angstrom": 2.54, "film_atoms": 21, "film_atoms_near_the_least": 20, "near_means_within_angstrom": 0.35}}, "in_the_top_angstrom_of_a_cell_of_the_bare_face": "4 N and 4 Mo", "area_angstrom2": 128.8, "film_principal_strains": [0.0402, -0.0186], "angle_as_laid_between_film_shortest_in_plane_bond_and_face_shortest_repeat_degrees": 0.0, "k_mesh": [3, 2, 1], "crystals": ["MoN is indexed in P63mc, with a = 5.723 Å, c = 5.630 Å, as DFT relaxed it. It started from the Crystallography Open Database's entry 1532798, which PET-MAD relaxed first."], "structure_relaxed_by_PET_MAD": {"cell_angstrom": [[-5.988, -5.347, 0.0], [12.109, -10.695, 0.0], [0.0, 0.0, 27.839]], "elements": ["N", "N", "N", "N", "N", "N", "Mo", "Mo", "Mo", "Mo", "Mo", "Mo", "Mo", "Mo", "Mo", "Mo", "Mo", "Mo", "N", "N", "N", "N", "N", "N", "N", "N", "N", "N", "N", "N", "Mo", "Mo", "Mo", "Mo", "Mo", "Mo", "Mo", "Mo", "Mo", "Mo", "Mo", "Mo", "N", "N", "N", "N", "N", "N", "N", "N", "N", "N", "N", "N", "Mo", "Mo", "Mo", "Mo", "Mo", "Mo", "Mo", "Mo", "Mo", "Mo", "Mo", "Mo", "N", "N", "N", "N", "N", "N", "N", "N", "N", "N", "N", "N", "Mo", "Mo", "Mo", "Mo", "Mo", "Mo", "Mo", "Mo", "Mo", "Mo", "Mo", "Mo", "N", "N", "N", "N", "N", "N", "N", "N", "N", "N", "N", "N", "Mo", "Mo", "Mo", "Mo", "Mo", "Mo", "Mo", "Mo", "Mo", "Mo", "Mo", "Mo", "N", "N", "N", "N", "N", "N", "N", "N", "N", "N", "N", "N", "Mo", "Mo", "Mo", "Mo", "Mo", "Mo", "Mo", "Mo", "Mo", "Mo", "Mo", "Mo", "N", "N", "N", "N", "N", "N", "Ni", "Ni", "Ni", "Ni", "Ni", "Ni", "Ni", "Ni", "Ni", "Ni", "Ni", "Ni", "Ni", "Ni", "Ni", "Ni", "Ni", "Ni", "Ni", "Ni", "Ni", "Ni", "Ni", "Ni", "Ni", "Ni", "Ni", "Ni", "Ni", "Ni", "Ni", "Ni", "Ni", "Ni", "Ni", "Ni", "Ni", "Ni", "Ni", "Ni", "Ni", "Ni", "Ni", "Ni", "Ni", "Ni", "Ni", "Ni", "Ni", "Ni", "Ni", "Ni", "Ni", "Ni", "Ni", "Ni", "Ni", "Ni", "Ni", "Ni", "Ni", "Ni", "Ni", "Ni", "Ni", "Ni", "Ni", "Ni", "Ni", "Ni", "Ni", "Ni", "Ni", "Ni", "Ni", "Ni", "Ni", "Ni", "Ni", "Ni", "Ni", "Ni", "Ni", "Ni"], "positions_angstrom": [[-0.95, -6.489, 5.5], [9.118, -11.837, 5.5], [7.078, -6.489, 5.5], [0.055, -9.169, 5.52], [-1.985, -3.822, 5.52], [8.084, -9.169, 5.52], [2.14, -8.374, 5.948], [0.099, -3.026, 5.948], [4.18, -13.721, 5.948], [-2.791, -5.67, 5.96], [7.278, -11.018, 5.96], [5.237, -5.67, 5.96], [-1.776, -8.326, 5.959], [8.292, -13.673, 5.959], [6.252, -8.326, 5.959], [1.103, -5.705, 5.964], [11.171, -11.053, 5.964], [3.143, -11.053, 5.964], [3.102, -4.945, 6.04], [-4.926, -4.945, 6.04], [5.143, -10.292, 6.04], [2.071, -2.271, 6.036], [6.151, -12.966, 6.036], [4.111, -7.618, 6.036], [2.083, -9.905, 7.403], [0.043, -4.558, 7.403], [10.111, -9.905, 7.403], [1.08, -7.266, 7.4], [-0.96, -1.918, 7.4], [3.12, -12.613, 7.4], [-0.992, -6.511, 7.582], [9.076, -11.859, 7.582], [7.036, -6.511, 7.582], [1.007, -1.127, 7.509], [5.087, -11.822, 7.509], [3.047, -6.474, 7.509], [2.039, -3.837, 7.502], [6.119, -14.532, 7.502], [4.079, -9.185, 7.502], [0.031, -9.17, 7.6], [-2.009, -3.823, 7.6], [8.06, -9.17, 7.6], [-1.926, -8.398, 8.037], [8.142, -13.745, 8.037], [6.102, -8.398, 8.037], [-2.943, -5.715, 8.037], [7.125, -11.062, 8.037], [5.085, -5.715, 8.037], [1.263, -2.587, 9.15], [5.343, -13.282, 9.15], [3.303, -7.934, 9.15], [2.187, -5.287, 9.165], [-5.841, -5.287, 9.165], [4.227, -10.634, 9.165], [4.249, -4.519, 9.644], [-3.779, -4.519, 9.644], [6.289, -9.866, 9.644], [1.296, -7.289, 9.602], [-0.744, -1.941, 9.602], [3.336, -12.636, 9.602], [2.232, -9.742, 9.602], [0.192, -4.395, 9.602], [10.261, -9.742, 9.602], [-2.718, -7.163, 9.653], [7.35, -12.51, 9.653], [5.31, -7.163, 9.653], [-0.696, -6.391, 9.768], [9.372, -11.739, 9.768], [1.344, -11.739, 9.768], [0.198, -9.113, 9.885], [-1.842, -3.766, 9.885], [8.227, -9.113, 9.885], [-3.875, -6.076, 11.166], [6.193, -11.425, 11.132], [4.15, -6.082, 11.14], [3.164, -3.386, 11.155], [7.245, -14.073, 11.135], [5.202, -8.733, 11.115], [1.125, -2.677, 11.318], [5.192, -13.376, 11.313], [3.152, -8.036, 11.312], [-0.857, -7.917, 11.31], [9.219, -13.254, 11.305], [7.18, -7.91, 11.3], [-1.836, -5.366, 11.306], [8.236, -10.71, 11.302], [0.204, -10.712, 11.306], [2.099, -5.271, 11.294], [6.175, -15.955, 11.297], [4.122, -10.625, 11.295], [2.157, -9.902, 11.796], [0.126, -4.542, 11.811], [10.188, -9.886, 11.795], [1.185, -7.214, 11.768], [-0.855, -1.841, 11.767], [3.217, -12.553, 11.77], [-0.624, -9.43, 12.906], [-2.65, -4.061, 12.883], [7.408, -9.418, 12.885], [-1.68, -6.78, 12.944], [8.378, -12.112, 12.957], [6.334, -6.785, 12.949], [0.376, -6.034, 13.431], [10.434, -11.374, 13.45], [2.378, -11.396, 13.463], [3.374, -3.367, 13.381], [7.464, -14.064, 13.322], [5.392, -8.736, 13.276], [-3.656, -5.93, 13.372], [6.365, -11.27, 13.285], [4.335, -5.948, 13.307], [1.35, -8.634, 13.449], [-0.666, -3.251, 13.435], [9.388, -8.634, 13.456], [1.36, -2.536, 13.562], [5.416, -13.256, 13.529], [3.359, -7.905, 13.522], [2.322, -5.228, 13.563], [-5.687, -5.242, 13.56], [4.331, -10.601, 13.551], [0.284, -7.603, 14.968], [-1.789, -2.146, 14.948], [8.288, -7.566, 14.963], [1.328, -10.25, 14.942], [-0.693, -4.847, 14.796], [9.349, -10.182, 14.924], [-0.731, -9.61, 15.075], [-2.782, -4.124, 15.057], [7.23, -9.516, 15.062], [3.305, -9.448, 15.039], [1.224, -4.101, 15.075], [5.366, -14.79, 15.048], [2.284, -6.792, 15.062], [0.249, -1.443, 15.096], [4.342, -12.145, 15.064], [-1.754, -6.746, 15.057], [8.202, -12.027, 15.08], [6.193, -6.82, 15.078], [-3.672, -5.991, 15.512], [6.297, -11.358, 15.364], [4.285, -6.05, 15.384], [3.384, -3.279, 15.486], [7.424, -13.987, 15.381], [5.33, -8.687, 15.334], [-3.258, -7.286, 17.012], [-0.787, -6.112, 17.299], [1.503, -5.195, 17.24], [3.739, -4.099, 17.165], [0.252, -8.163, 16.958], [2.512, -7.454, 17.316], [4.691, -6.32, 17.168], [1.13, -10.526, 16.926], [3.381, -9.702, 17.369], [5.625, -8.66, 17.14], [8.062, -7.644, 16.926], [4.22, -11.923, 17.392], [6.525, -11.045, 17.162], [9.044, -10.123, 16.894], [5.069, -14.166, 17.303], [7.409, -13.401, 17.144], [9.938, -12.474, 16.901], [11.878, -11.139, 17.254], [8.162, -15.69, 17.176], [-1.635, -3.982, 17.313], [0.528, -2.887, 17.228], [1.368, -1.216, 18.907], [-2.362, -5.568, 18.924], [-0.014, -4.496, 18.963], [2.246, -3.465, 18.902], [-1.444, -7.824, 18.836], [0.849, -6.795, 18.931], [3.17, -5.729, 18.926], [5.472, -4.714, 18.809], [1.677, -9.066, 18.886], [4.104, -8.016, 18.938], [6.363, -7.02, 18.795], [2.53, -11.356, 18.888], [5.002, -10.305, 18.942], [7.273, -9.34, 18.782], [9.419, -8.302, 18.893], [5.868, -12.619, 18.936], [8.161, -11.646, 18.79], [10.309, -10.583, 18.902], [6.671, -14.934, 18.932], [8.932, -13.928, 18.902], [11.17, -12.876, 18.93], [-3.0, -7.16, 20.606], [-0.713, -6.142, 20.606], [1.575, -5.123, 20.606], [3.862, -4.105, 20.606], [0.162, -8.434, 20.606], [2.449, -7.415, 20.606], [4.736, -6.396, 20.606], [1.036, -10.725, 20.606], [3.323, -9.707, 20.606], [5.611, -8.688, 20.606], [7.898, -7.67, 20.606], [4.198, -11.999, 20.606], [6.485, -10.98, 20.606], [8.773, -9.962, 20.606], [5.072, -14.29, 20.606], [7.36, -13.272, 20.606], [9.647, -12.253, 20.606], [11.935, -11.235, 20.606], [8.234, -15.564, 20.606], [-1.587, -3.85, 20.606], [0.7, -2.832, 20.606], [1.407, -1.176, 22.339], [-2.294, -5.505, 22.339], [-0.006, -4.487, 22.339], [2.281, -3.468, 22.339], [-1.419, -7.797, 22.339], [0.868, -6.778, 22.339], [3.156, -5.76, 22.339], [5.443, -4.741, 22.339], [1.742, -9.07, 22.339], [4.03, -8.052, 22.339], [6.317, -7.033, 22.339], [2.617, -11.362, 22.339], [4.904, -10.343, 22.339], [7.192, -9.325, 22.339], [9.479, -8.306, 22.339], [5.779, -12.635, 22.339], [8.066, -11.617, 22.339], [10.354, -10.598, 22.339], [6.653, -14.927, 22.339], [8.94, -13.908, 22.339], [11.228, -12.89, 22.339]]}, "structure_relaxed_by_DFT": {"cell_angstrom": [[-5.988, -5.347, 0.0], [12.109, -10.695, 0.0], [0.0, 0.0, 27.839]], "elements": ["N", "N", "N", "N", "N", "N", "Mo", "Mo", "Mo", "Mo", "Mo", "Mo", "Mo", "Mo", "Mo", "Mo", "Mo", "Mo", "N", "N", "N", "N", "N", "N", "N", "N", "N", "N", "N", "N", "Mo", "Mo", "Mo", "Mo", "Mo", "Mo", "Mo", "Mo", "Mo", "Mo", "Mo", "Mo", "N", "N", "N", "N", "N", "N", "N", "N", "N", "N", "N", "N", "Mo", "Mo", "Mo", "Mo", "Mo", "Mo", "Mo", "Mo", "Mo", "Mo", "Mo", "Mo", "N", "N", "N", "N", "N", "N", "N", "N", "N", "N", "N", "N", "Mo", "Mo", "Mo", "Mo", "Mo", "Mo", "Mo", "Mo", "Mo", "Mo", "Mo", "Mo", "N", "N", "N", "N", "N", "N", "N", "N", "N", "N", "N", "N", "Mo", "Mo", "Mo", "Mo", "Mo", "Mo", "Mo", "Mo", "Mo", "Mo", "Mo", "Mo", "N", "N", "N", "N", "N", "N", "N", "N", "N", "N", "N", "N", "Mo", "Mo", "Mo", "Mo", "Mo", "Mo", "Mo", "Mo", "Mo", "Mo", "Mo", "Mo", "N", "N", "N", "N", "N", "N", "Ni", "Ni", "Ni", "Ni", "Ni", "Ni", "Ni", "Ni", "Ni", "Ni", "Ni", "Ni", "Ni", "Ni", "Ni", "Ni", "Ni", "Ni", "Ni", "Ni", "Ni", "Ni", "Ni", "Ni", "Ni", "Ni", "Ni", "Ni", "Ni", "Ni", "Ni", "Ni", "Ni", "Ni", "Ni", "Ni", "Ni", "Ni", "Ni", "Ni", "Ni", "Ni", "Ni", "Ni", "Ni", "Ni", "Ni", "Ni", "Ni", "Ni", "Ni", "Ni", "Ni", "Ni", "Ni", "Ni", "Ni", "Ni", "Ni", "Ni", "Ni", "Ni", "Ni", "Ni", "Ni", "Ni", "Ni", "Ni", "Ni", "Ni", "Ni", "Ni", "Ni", "Ni", "Ni", "Ni", "Ni", "Ni", "Ni", "Ni", "Ni", "Ni", "Ni", "Ni"], "positions_angstrom": [[-0.95, -6.489, 5.5], [9.118, -11.837, 5.5], [7.078, -6.489, 5.5], [0.055, -9.169, 5.52], [-1.985, -3.822, 5.52], [8.084, -9.169, 5.52], [2.14, -8.374, 5.948], [0.099, -3.026, 5.948], [4.18, -13.721, 5.948], [-2.791, -5.67, 5.96], [7.278, -11.018, 5.96], [5.237, -5.67, 5.96], [-1.776, -8.326, 5.959], [8.292, -13.673, 5.959], [6.252, -8.326, 5.959], [1.103, -5.705, 5.964], [11.171, -11.053, 5.964], [3.143, -11.053, 5.964], [3.102, -4.945, 6.04], [-4.926, -4.945, 6.04], [5.143, -10.292, 6.04], [2.071, -2.271, 6.036], [6.151, -12.966, 6.036], [4.111, -7.618, 6.036], [2.083, -9.905, 7.403], [0.043, -4.558, 7.403], [10.111, -9.905, 7.403], [1.08, -7.266, 7.4], [-0.96, -1.918, 7.4], [3.12, -12.613, 7.4], [-0.992, -6.511, 7.582], [9.076, -11.859, 7.582], [7.036, -6.511, 7.582], [1.007, -1.127, 7.509], [5.087, -11.822, 7.509], [3.047, -6.474, 7.509], [2.039, -3.837, 7.502], [6.119, -14.532, 7.502], [4.079, -9.185, 7.502], [0.031, -9.17, 7.6], [-2.009, -3.823, 7.6], [8.06, -9.17, 7.6], [-1.926, -8.398, 8.037], [8.142, -13.745, 8.037], [6.102, -8.398, 8.037], [-2.943, -5.715, 8.037], [7.125, -11.062, 8.037], [5.085, -5.715, 8.037], [1.263, -2.587, 9.15], [5.343, -13.282, 9.15], [3.303, -7.934, 9.15], [2.187, -5.287, 9.165], [-5.841, -5.287, 9.165], [4.227, -10.634, 9.165], [4.249, -4.519, 9.644], [-3.779, -4.519, 9.644], [6.289, -9.866, 9.644], [1.296, -7.289, 9.602], [-0.744, -1.941, 9.602], [3.336, -12.636, 9.602], [2.232, -9.742, 9.602], [0.192, -4.395, 9.602], [10.261, -9.742, 9.602], [-2.718, -7.163, 9.653], [7.35, -12.51, 9.653], [5.31, -7.163, 9.653], [-0.696, -6.391, 9.768], [9.372, -11.739, 9.768], [1.344, -11.739, 9.768], [0.198, -9.113, 9.885], [-1.842, -3.766, 9.885], [8.227, -9.113, 9.885], [-3.873, -6.082, 11.146], [6.198, -11.43, 11.104], [4.154, -6.094, 11.115], [3.185, -3.382, 11.145], [7.26, -14.056, 11.13], [5.22, -8.718, 11.099], [1.162, -2.714, 11.327], [5.222, -13.39, 11.316], [3.194, -8.069, 11.32], [-0.856, -7.914, 11.323], [9.217, -13.236, 11.33], [7.18, -7.905, 11.325], [-1.84, -5.373, 11.314], [8.232, -10.71, 11.318], [0.204, -10.722, 11.325], [2.125, -5.258, 11.318], [6.202, -15.92, 11.31], [4.165, -10.594, 11.323], [2.166, -9.904, 11.775], [0.132, -4.549, 11.796], [10.201, -9.887, 11.773], [1.21, -7.216, 11.757], [-0.819, -1.848, 11.751], [3.247, -12.551, 11.754], [-0.64, -9.432, 12.898], [-2.658, -4.071, 12.856], [7.388, -9.427, 12.888], [-1.711, -6.797, 12.922], [8.337, -12.131, 12.971], [6.277, -6.803, 12.966], [0.358, -6.059, 13.411], [10.43, -11.38, 13.396], [2.367, -11.402, 13.411], [3.359, -3.404, 13.358], [7.45, -14.116, 13.301], [5.349, -8.803, 13.247], [-3.666, -5.915, 13.363], [6.296, -11.254, 13.253], [4.26, -5.911, 13.272], [1.354, -8.659, 13.415], [-0.67, -3.273, 13.43], [9.393, -8.654, 13.425], [1.36, -2.544, 13.572], [5.414, -13.271, 13.512], [3.353, -7.917, 13.502], [2.281, -5.242, 13.551], [-5.703, -5.254, 13.54], [4.291, -10.617, 13.533], [0.278, -7.626, 14.932], [-1.79, -2.154, 14.922], [8.305, -7.573, 14.908], [1.353, -10.256, 14.932], [-0.72, -4.88, 14.776], [9.386, -10.187, 14.921], [-0.687, -9.661, 15.047], [-2.798, -4.1, 15.007], [7.272, -9.534, 15.052], [3.285, -9.447, 15.03], [1.208, -4.109, 15.058], [5.339, -14.79, 15.038], [2.274, -6.827, 15.036], [0.233, -1.463, 15.06], [4.334, -12.173, 15.029], [-1.751, -6.81, 14.997], [8.234, -11.966, 15.074], [6.248, -6.815, 15.08], [-3.637, -5.981, 15.497], [6.281, -11.364, 15.326], [4.287, -6.095, 15.339], [3.379, -3.31, 15.471], [7.444, -13.985, 15.356], [5.339, -8.708, 15.289], [-3.214, -7.291, 17.002], [-0.702, -6.114, 17.228], [1.564, -5.214, 17.232], [3.778, -4.135, 17.14], [0.29, -8.214, 16.941], [2.543, -7.481, 17.307], [4.711, -6.335, 17.136], [1.149, -10.583, 16.917], [3.41, -9.737, 17.368], [5.65, -8.67, 17.098], [8.07, -7.662, 16.885], [4.247, -11.957, 17.378], [6.533, -11.048, 17.135], [9.0, -10.092, 16.908], [5.091, -14.201, 17.315], [7.402, -13.39, 17.115], [9.922, -12.456, 16.892], [11.905, -11.162, 17.245], [8.177, -15.668, 17.159], [-1.578, -3.968, 17.265], [0.58, -2.892, 17.22], [1.407, -1.223, 18.899], [-2.31, -5.576, 18.874], [0.013, -4.52, 18.936], [2.287, -3.479, 18.893], [-1.403, -7.811, 18.803], [0.878, -6.817, 18.908], [3.211, -5.756, 18.919], [5.5, -4.72, 18.795], [1.707, -9.091, 18.876], [4.139, -8.043, 18.918], [6.392, -7.028, 18.776], [2.566, -11.382, 18.881], [5.032, -10.322, 18.926], [7.286, -9.346, 18.771], [9.44, -8.326, 18.881], [5.888, -12.626, 18.926], [8.174, -11.659, 18.783], [10.337, -10.61, 18.89], [6.704, -14.937, 18.921], [8.972, -13.949, 18.862], [11.202, -12.897, 18.912], [-2.969, -7.176, 20.604], [-0.682, -6.157, 20.604], [1.606, -5.138, 20.604], [3.893, -4.12, 20.604], [0.193, -8.449, 20.604], [2.48, -7.43, 20.604], [4.768, -6.412, 20.604], [1.067, -10.74, 20.604], [3.354, -9.722, 20.604], [5.642, -8.703, 20.604], [7.93, -7.685, 20.604], [4.229, -12.014, 20.604], [6.516, -10.995, 20.604], [8.804, -9.977, 20.604], [5.103, -14.306, 20.604], [7.391, -13.287, 20.604], [9.678, -12.268, 20.604], [11.966, -11.25, 20.604], [8.265, -15.579, 20.604], [-1.556, -3.865, 20.604], [0.732, -2.847, 20.604], [1.438, -1.191, 22.337], [-2.263, -5.52, 22.337], [0.025, -4.502, 22.337], [2.312, -3.483, 22.337], [-1.388, -7.812, 22.337], [0.899, -6.794, 22.337], [3.187, -5.775, 22.337], [5.474, -4.756, 22.337], [1.774, -9.085, 22.337], [4.061, -8.067, 22.337], [6.348, -7.048, 22.337], [2.648, -11.377, 22.337], [4.935, -10.358, 22.337], [7.223, -9.34, 22.337], [9.51, -8.321, 22.337], [5.81, -12.65, 22.337], [8.097, -11.632, 22.337], [10.385, -10.613, 22.337], [6.684, -14.942, 22.337], [8.972, -13.924, 22.337], [11.259, -12.905, 22.337]]}, "notes_on_the_results": {"warnings": ["Some of the ceramic's atoms have moments in the joined cell, so its bare slab was relaxed with spin too, from those moments. That lowered it by 0.06 J/m², with moments that ended at up to 0.25 μB. The work to part allows for this, though only roughly, since the two cells' moments needn't be arranged alike. The ceramic's surface energy doesn't."]}, "run_times": ["search of a film's placings with PET-MAD (228 atoms): 232 s on 16 vCPUs (AMD EPYC).", "r²SCAN+rVV10 relaxation of a slab, 2 runs (144 to 228 atoms): 1,361 to 2,563 s each on 60 vCPUs (AMD EPYC, Intel Xeon).", "r²SCAN+rVV10 relaxation of a slab, 5 runs (84 to 144 atoms): 176 to 4,818 s each on 16 vCPUs (AMD EPYC, Intel Xeon)."]}